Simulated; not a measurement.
{"formula": "Ba2CaSnS4", "space_group": "P2/m", "property": "electric field gradients and quadrupole couplings", "method": {"name": "r²SCAN+rVV10", "program": "dft", "known_error": "In our tests on 74 crystals, 83 quadrupole couplings of various elements lay typically 10% from the measured ones, and within 25% four times in five, though small ones can be far off."}, "notes": ["The gradients are for atoms at rest. Vzz is the tensor's principal value of largest size. A coupling is the size of eQVzz/h, for the isotope's tabulated quadrupole moment Q (Stone, IAEA, INDC(NDS)-0833, 2021). A site's number counts its element's sites in the structure's order.", "Spin–orbit coupling is left out, which can move the gradients at and beside Sn. In our tests it moved some heavy elements' by next to nothing, and Bi's in Bi₂Se₃ by over half.", "The remaining notes are on the crystal's structure and ground state.", "The gap in r²SCAN+rVV10 is typically 20 to 30% too narrow, by our tests."], "values": {"sites": {"Ba1": {"Vzz_1e21_V_per_m2": -4.24, "asymmetry": 0.08, "isotope": "137Ba", "quadrupole_coupling_size_MHz": 24.2, "highest_NQR_line_MHz": 12.1}, "Ba2": {"Vzz_1e21_V_per_m2": -3.66, "asymmetry": 0.28, "isotope": "137Ba", "quadrupole_coupling_size_MHz": 20.9, "highest_NQR_line_MHz": 10.6}, "Ca": {"Vzz_1e21_V_per_m2": 0.72, "asymmetry": 0.02, "isotope": "43Ca", "quadrupole_coupling_size_MHz": 0.713, "highest_NQR_line_MHz": 0.153}, "Sn": {"Vzz_1e21_V_per_m2": 0.3, "asymmetry": 0.59}, "S1": {"Vzz_1e21_V_per_m2": 2.64, "asymmetry": 0.19, "Vzz_axis": "along its bonds to Ba and Sn", "isotope": "33S", "quadrupole_coupling_size_MHz": 4.43, "highest_NQR_line_MHz": 2.23}, "S2": {"Vzz_1e21_V_per_m2": -2.62, "asymmetry": 0.06, "Vzz_axis": "along its bonds to Ba and Ca", "isotope": "33S", "quadrupole_coupling_size_MHz": 4.4, "highest_NQR_line_MHz": 2.2}}}, "structure": {"cell": {"a": 7.408, "b": 4.292, "c": 7.477, "beta": 109.38}, "sites": [["Ba", "1a", 0, 0, 0], ["Ba", "1f", 0, 0.5, 0.5], ["Ca", "1e", 0.5, 0.5, 0], ["Sn", "1g", 0.5, 0, 0.5], ["S", "2m", 0.2748, 0, 0.7629], ["S", "2n", 0.2722, 0.5, 0.2517]], "relaxed_in": "r²SCAN+rVV10", "starting_structure": "a calculated one from the Alexandria database"}, "ground_state": {"method": "r²SCAN+rVV10", "program": "dft", "energy_above_hull_meV_per_atom": 99, "magnetic_order": "none"}, "notes_on_the_results": {"notes": ["By Löwdin's projections, S1's p orbital along the axis of Vzz holds 1.55 electrons, and the two across it 1.65 each on average; S2's p orbital along the axis of Vzz holds 1.66 electrons, and the two across it 1.56 each on average. These counts move charge from anions to cations, so they compare only between sites with like neighbours, and to about 0.03 electron. In our tests an imbalance of under 0.2 electron followed the gradient poorly."]}, "run_times": {"this_property": ["r²SCAN+rVV10 single point with electric field gradients (8 atoms, 168 k-points): 20 s on 4 vCPUs (AMD EPYC).", "r²SCAN+rVV10 single point (8 atoms, 168 k-points): 20 s on 4 vCPUs (AMD EPYC).", "Together these used 2.7 vCPU-minutes."]}}